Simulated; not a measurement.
{"molecule": "InOI", "what": "The cross section and rate for the ionisation of iodooxoindium by electrons, with its polarisability, in the gas", "formula": "IInO", "about": "Each species is calculated as one molecule in vacuum, in its lowest form found. Molecules are chosen to fill series, and some have never been made.", "series": ["The ions of MOI, in the gas", "The ions of In(O)X, in the gas"], "method": {"structure": "The lowest form found of the neutral, a singlet, from starts that the learned potential OrbMol-v2 proposed. It was relaxed in ωB97X-D3(BJ), in PySCF.", "cross_section": "The binary-encounter-Bethe (BEB) model of Kim and Rudd (Phys. Rev. A 50, 3954), a formula with no fitted constant, on the binding and kinetic energies of Hartree–Fock orbitals from PySCF 2.15.1. Those are in def2-TZVP. The level with the largest share (80%) of the orbital that ωB97X-D3(BJ)'s ion lacks is moved to ωB97M-V's vertical ionisation energy, as is any that lies above that, and the others keep Hartree–Fock's energies, which are often too deep. The rates depend strongly on those levels, so they're rougher than the peak. It's the total over all the ions that a collision gives, but leaves out excitation followed by autoionisation. Orbitals of like energies are listed together. Atoms beyond Ne have that basis uncontracted, and SBKJC core potentials, after Huo and Kim (Chem. Phys. Lett. 319, 576). Ionisation from those cores is left out.", "on_G₀W₀'s_levels": "The same sum, on ωB97X-D3(BJ)'s orbitals in that basis, with their binding energies from PySCF's G₀W₀ (density-fitted, by analytic continuation), and with no level moved. Each estimates a band of the photoelectron spectrum, without spin–orbit coupling, though beyond about 20 eV a real band often breaks up into satellites. Levels that DFT puts deeper than 40 eV only keep DFT's energies, and are marked so. A level's make-up is Löwdin's, in the free atoms' orbitals.", "dipole_and_polarisability": "ωB97M-V without its VV10 term, in PySCF, with all electrons in x2c-TZVPPall and diffuse functions. The polarisability is the electronic part alone, from the dipole in small static fields."}, "checks_against_measurements": ["On 13 measured peak cross sections of main-group molecules (etchants, CO2 and halides of Si, Ga, Ge and Sn), BEB on Hartree–Fock's levels is off by a mean of 1.54 Å² (20.6%), and it misses the limits that were set beforehand (20% in values, 50% in their differences, and 85% of those with the right sign). Its mean signed error is -9.8%, and its largest is 3.71 Å². Its differences between related molecules are 38% off, and 10 of the 11 that are clearly not zero have the right sign. On those 13, BEB on G₀W₀'s levels is off by 22.7%, and misses the limits too. On 7 more (alcohols, oxides of nitrogen and C2H2), which are too few to judge, the two are off by 12.5% and 20.6%, or 16.1% and 19.5% with a rough value for SiMe4.", "The rates, and the cross sections away from the peak, aren't checked.", "On 240 measured photoelectron bands up to 20 eV, of 50 small closed-shell molecules with no metal (matched in order), G₀W₀ is off by a mean of 0.24 eV (1.6%) and at most 1.0 eV, which passes the limit of 3% that was set beforehand. On 58 measured first bands of closed shells, many with heavy atoms, G₀W₀ is off by a mean of 0.15 eV (1.3%) and at most 0.5 eV, which passes the limit of 3% that was set beforehand. Radicals' aren't checked.", "On 16 measured polarisabilities (of hydrides, halides, three metallocenes and OsO4), ωB97M-V is off by a mean of 0.31 Å³ (3.6%), which passes the limit of 6% that was set beforehand, as do its trends. It had no case like this one, so this counts as unchecked."], "vertical_ionisation_energy_eV": {"ωB97M-V": 9.1, "PBE0-D3(BJ)": 9.05, "r²SCAN-D4": 9.16, "B2GP-PLYP-D3(BJ)": 9.38, "CCSD(T)": 9.38}, "Hartree–Fock_orbitals_[binding_eV,kinetic_eV,electrons]": [[10.9, 46.4, 4, "moved to the ionisation energy"], [11.2, 44.8, 2], [11.6, 23.2, 4], [14.0, 21.2, 2], [25.0, 20.3, 2], [28.1, 103.8, 2], [29.3, 122.7, 8], [32.8, 83.7, 2], [98.8, 89.6, 6], [146.0, 59.7, 2], [557.7, 794.8, 2]], "BEB_cross_section_Å²": {"10 eV": 0.234, "12 eV": 0.924, "15 eV": 2.62, "20 eV": 5.04, "30 eV": 7.83, "50 eV": 10.2, "70 eV": 10.6, "100 eV": 10.2, "200 eV": 8.2, "500 eV": 4.92, "1000 eV": 3.03}, "its_peak": {"eV": 71, "Å²": 10.6}, "BEB_rate_coefficient_for_Maxwellian_electrons_m³_per_s": {"kT = 2 eV": {"value": 4.8e-16, "with_the_methods'_highest_and_lowest_ionisation_energies": [4.2e-16, 4.9e-16]}, "kT = 3 eV": {"value": 3.4e-15, "with_the_methods'_highest_and_lowest_ionisation_energies": [3.1e-15, 3.4e-15]}, "kT = 5 eV": {"value": 1.9e-14, "with_the_methods'_highest_and_lowest_ionisation_energies": [1.8e-14, 1.9e-14]}, "kT = 10 eV": {"value": 8.5e-14, "with_the_methods'_highest_and_lowest_ionisation_energies": [8.2e-14, 8.5e-14]}}, "on_G₀W₀'s_levels": {"G₀W₀_levels_[binding_eV,kinetic_eV,electrons,make-up]": [[9.5, 54.9, 4, "83% O 2p"], [10.8, 47.0, 2, "61% O 2p, 26% I 5p"], [11.1, 15.6, 4, "86% I 5p"], [13.6, 22.4, 2, "48% I 5p, 33% In 5s"], [21.9, 42.5, 2, "62% I 5s, 21% In 4d"], [23.8, 79.9, 2, "40% In 4d, 26% O 2s"], [25.8, 121.3, 8, "100% In 4d"], [27.8, 85.4, 2, "54% O 2s, 35% In 4d"], [86.5, 89.9, 6, "100% In 4p", "DFT's"], [129.6, 60.5, 2, "99% In 4s", "DFT's"], [521.7, 794.0, 2, "100% O 1s", "DFT's"]], "BEB_cross_section_Å²": {"10 eV": 0.095, "12 eV": 0.9, "15 eV": 2.72, "20 eV": 5.24, "30 eV": 8.27, "50 eV": 10.7, "70 eV": 11.1, "100 eV": 10.7, "200 eV": 8.62, "500 eV": 5.19, "1000 eV": 3.19}, "its_peak": {"eV": 70, "Å²": 11.1}, "BEB_rate_coefficient_for_Maxwellian_electrons_m³_per_s": {"kT = 2 eV": 4.5e-16, "kT = 3 eV": 3.3e-15, "kT = 5 eV": 1.9e-14, "kT = 10 eV": 8.8e-14}, "agreement": "Its first level, at 9.53 eV, is 4% above ωB97M-V's vertical ionisation energy without its spin–orbit shift. Its peak is 5% above that on Hartree–Fock's levels, and its rate at kT = 3 eV is 1% below theirs."}, "in_ωB97M-V": {"dipole_moment_D": 4.52, "mean_polarisability_Å³": 11.1}, "atoms_in_ωB97X-D3(BJ)_Å": "In 0.000 0.000 0.000; O -1.494 0.490 0.924; I 2.097 -0.674 -1.283", "run_times": ["ωB97X-D3(BJ) relaxations of a neutral species, with its vibrations, and its single points in four functionals and with spin–orbit coupling, and its ions at that structure, its Hartree–Fock orbitals and its dipole in small fields, in PySCF (3 atoms): 293 s on 4 vCPUs (AMD EPYC).", "ωB97X-D3(BJ) single points of a neutral and its cation, with the neutral's Hartree–Fock orbitals and G0W0 levels, in PySCF (3 atoms): 20 s on 4 vCPUs (AMD EPYC)."]}